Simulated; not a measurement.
{"formula": "Cs2Ge2Se5", "space_group": "C2/c", "property": "surface energy and band edges", "of": {"face": "(0 1 0)", "termination": "Se, with 2 Se at 0.18 Å beneath it as cut"}, "method": {"name": "r²SCAN+rVV10 on a slab, with HSE06 for the band edges that are marked so", "program": "dft", "known_error": "In our tests on ten faces, ionisation energies were on average 0.4 eV off in HSE06 and 0.8 in r²SCAN, and up to 1.1 and 1.7 too low (MgO), and seven faces' affinities 0.3 and 0.4 eV off on average, and up to 0.9 and 1.2; the surface energy is untested."}, "notes": ["The band edges are the crystal's own, and leave out the face's states in the gap.", "The cut breaks 13.2 Cs–Se (3.59 to 4.09 Å) bonds per nm², for the two new faces together.", "The slab is bare and stoichiometric. A learned potential (PET-OMat) chose its cut and starting positions, from which r²SCAN+rVV10 relaxed it, with its middle held. A reconstruction may have been missed.", "The remaining notes are on the crystal's structure and ground state.", "The gap in r²SCAN+rVV10 is typically 20 to 30% too narrow, by our tests."], "structure": {"cell": {"a": 16.296, "b": 16.477, "c": 9.784, "beta": 107.92}, "sites": [["Cs", "8f", 0.1342, 0.0703, 0.1366], ["Cs", "8f", 0.1528, 0.364, 0.3851], ["Ge", "8f", 0.0658, 0.2034, 0.6218], ["Ge", "8f", 0.108, 0.3701, 0.9046], ["Se", "4e", 0, 0.5451, 0.25], ["Se", "4e", 0, 0.8861, 0.25], ["Se", "8f", 0.0444, 0.2828, 0.0384], ["Se", "8f", 0.1157, 0.1282, 0.4705], ["Se", "8f", 0.177, 0.284, 0.7746], ["Se", "8f", 0.2105, 0.4442, 0.0642]], "relaxed_in": "r²SCAN+rVV10", "starting_structure": "a calculated one from the Open Quantum Materials Database", "slab": {"atoms": 108, "thickness_A": 24.7, "surface_cell": {"a": 9.78, "b": 16.3, "gamma": 72.1}}}, "values": {"surface_energy_J_per_m2": 0.2, "ionisation_energy_eV": 5.12, "electron_affinity_eV": 3.02, "ionisation_energy_hse06_eV": 5.48, "electron_affinity_hse06_eV": 2.78, "gap_at_face_eV": 1.92, "filled_surface_states_above_valence_top_eV": 0.18, "tensile_surface_stress_averaged_over_directions_N_per_m": 0.1, "outer_atoms_move_out_from_slab_middle_A": {"Se": 0.03}}, "ground_state": {"method": "r²SCAN+rVV10", "program": "dft", "energy_above_hull_meV_per_atom": 0, "magnetic_order": "none"}, "run_times": {"this_property": ["The learned potential PET-OMat, first guess at the structure, which DFT may not use (36 atoms): 12 s on 4 vCPUs (AMD EPYC).", "The learned potential PET-OMat, screening and relaxations of candidate slabs, 4 runs: from 1.7 min (at most 128 atoms, 1 face) to 8.0 min (at most 128 atoms, 12 faces) on 16 vCPUs, summing to 16 min.", "r²SCAN+rVV10 relaxation in a fixed cell, 8 runs (cell with vacuum): from 35 s (72 atoms, 2 k-points, 6 steps) to 2.3 min (72 atoms, 4 k-points, 6 steps) on 16 vCPUs, summing to 11 min.", "r²SCAN+rVV10 single point, 15 runs: from 12 s (36 atoms, 4 k-points, cell with vacuum) to 2.4 min (108 atoms, 6 k-points, cell with vacuum) on 16 vCPUs, summing to 12 min.", "r²SCAN+rVV10 single point with band energies, 6 runs: from 15 s (36 atoms, 9 k-points, bands at 1 k-point) to 3.1 min (108 atoms, 6 k-points, bands at 12 k-points, cell with vacuum) on 16 vCPUs, summing to 9.5 min.", "HSE06 single point with band energies (36 atoms, 3 k-points, bands at 3 k-points): 65 s on 32 vCPUs (Intel Xeon).", "HSE06 single point, 4 runs (cell with vacuum): from 98 s to 3.6 min (both of those: 36 atoms, 4 k-points) on 16 vCPUs, summing to 10 min.", "Together these used 16 vCPU-hours.", "These runs were for 4 cuts of its faces together."]}}